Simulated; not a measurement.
{"title": "Selective deposition: binding and first reactions of Y(MeCp)₃ [tris(methylcyclopentadienyl)yttrium] on bare W(110)", "notation": "A star marks what is bound to the surface. MeCp is methylcyclopentadienyl.", "series": [{"series": "Selective deposition: Y(MeCp)₃ [tris(methylcyclopentadienyl)yttrium] on each surface", "what_changes": "the surface"}, {"series": "Selective deposition: each precursor on bare W(110)", "what_changes": "the precursor"}], "method": {"slab": "The slab was cut from the bulk crystal, with 4 atomic layers. The lowest 2 are held at the bulk's places. For this record DFT relaxed all but the 32 held atoms of the slab's 64 (W₆₄), in a periodic cell of 10.95 by 10.95 Å at 109° (1.13 nm²) that is 30 Å high.", "dft": "Plane-wave PAW DFT, with a cutoff of 510 eV (around which the plane waves fade out), a 3×3 mesh of k-points centred on Γ, Gaussian smearing of 0.2 eV and a dipole correction. Each gas is one molecule in a box, at the same cutoff. Structures were converged on r²SCAN+rVV10's own forces, to 0.03 eV/Å unless a doubt says otherwise, by our optimiser, in which a learned potential only chooses the next point. Each energy is then a single point with a search for lower electronic states, magnetic ones included. The values in optB88-vdW, rev-vdW-DF2 and RPBE are such single points on r²SCAN+rVV10's structures, and not those methods' own minima or saddles. RPBE has no dispersion term, so can put a state that dispersion binds, as it does a large adsorbed molecule, far too high.", "search_for_poses": "Poses of the whole molecule were proposed by the learned potential PET-MAD-S 1.6.0 and another learned potential, from 240 starts and by brief heating. DFT relaxed 7 of the lowest. The bound state is the lowest that stayed whole, of those and of the reactions' own starts, and a lower one may exist.", "search_for_reactions": "The sorts of reaction were chosen by rule, from the molecule's groups and the face's sites. Each was searched with the potential PET-MAD (PET-MAD-S 1.6, learned from r²SCAN without spin), with D3(BJ) added, from many docked starts at a few sites of each kind and from the lowest poses, by climbing from half-made bonds and by driving them. DFT followed the likeliest paths of the likeliest sorts, going by their tops and by how firmly their products are held. A product is its own path's, and a lower one may lie at another site. A saddle has a negative curvature in DFT, and was followed down on both sides. No barrier was searched for between the gas, the bound state and a path's own start. A lower path, or another reaction altogether, may exist.", "warnings": "The optimiser's points go through the program's interface for dynamics, which can warn of a trajectory's energy whenever the search jumps to an unrelated structure. A real change of electronic state at a given structure shows against its single point, and is then listed as a doubt.", "states": "All of these are r²SCAN+rVV10's, unless a key names another method. An atom's number is its place in the cell, and a bonded neighbour is any atom within about 1.3 times the sum of the covalent radii, which at a saddle can be a mere contact. Energies count from the surface before the step, with any arriving gas far away. An imaginary wavenumber is from DFT's curvature along a direction that the optimiser's model gave, so its size is a lower limit. Where a molecule has no bound empty level, its LUMO is a state of its box. A d band's centre is taken from 10 eV below the Fermi level to 5 eV above. The dipole is the whole cell's, and is positive where its positive end is on top. Lists of vibrations hold the other atoms still, and so can give a smaller imaginary one. Positions are those of the molecule and the atoms that hold it, with the vacuum along +z."}, "known_errors": ["This method's transition states missed our check against measurements: r²SCAN+rVV10 put 18 of 19, mostly of small molecules on silicon and metals, lower against the gas than experiments do, and was off by 0.38 eV on average (76% of their mean size, or 3.7 decades in a rate at 250 °C), and rev-vdW-DF2 by 0.30 eV (59%). A second check judged r²SCAN+rVV10's mean errors by pass marks that we fixed beforehand. Its measurements are mostly of small molecules, and its desorptions mostly of weakly bound ones, near 200 K. The 55 free-energy barriers to desorption from metals were 22% off, mostly too high, which passes, but is no better than guessing one value for all (rev-vdW-DF2 was 30% off, mostly too low, and misses). Without Au and Ag r²SCAN+rVV10's error is 32%, which would miss. The 31 on bare oxides and graphite were 18% off, which passes (rev-vdW-DF2 was 29% off, and misses). The 20 prefactors of desorption were 1.5 decades off, mostly too high, which only just passes, but is no better than guessing one value for all. The 16 free-energy barriers to a first reaction on metals were 26% off, mostly too low, which misses (rev-vdW-DF2 was 26% off, mostly too low, and misses). The 14 free-energy barriers to a layer's decomposition on metals were 51% off, mostly too high, which misses, and is no better than guessing one value for all (rev-vdW-DF2 was 50% off, and misses). The worst was four times too high, in a perfect layer that left its fragments no free site, and 3 more layers gave no value. The 10 chances that a precursor reacts at a collision were 4.2 decades off, too high in 8, which misses, and is no better than guessing one value for all (rev-vdW-DF2 was 4.0 decades off, too high in 8, and misses). About half of those references are our estimates from the dose that saturates a face, whereas the calculation is for its best site. The 12 chances that H₂ or CH₄ reacts at a collision with a metal were 1.6 decades off, too high in 12, which passes (rev-vdW-DF2 was 1.0 decades off, too high in 10, and passes). The 43 full layers' densities were 27% off, which misses. On metals the outcome was right for 42 of 43 molecules that react on heating, and 18 of 27 that leave whole, which misses. Another 5 of its slowest cases hadn't ended. No rate was checked for a precursor of Mo, Ru or Hf, on a native oxide, or for any precursor on a layer.", "In r²SCAN+rVV10, 39 bound states moved by 0.02 eV on average (1% of the binding), and by 0.2 eV at most. The tops of 34 fastest reactions moved by 0.11 eV (11% of the barrier): four were lower by 0.1 to 0.5 eV, and three were higher, the worst by 0.8 and 1.2 eV. Once a slower reaction's top fell by 0.5 eV, which made it the fastest. Both searches share their potentials and their rules for sites, so they can miss the same path.", "Outside the rates, energies are electronic ones, extrapolated to no smearing, with no zero-point, thermal or entropy terms and no spin–orbit coupling. They hold for this slab and coverage, and the slab's size wasn't varied for this case.", "The face is one ideal slab, without steps, defects or impurities other than any that its description names, and it carries one such molecule in each cell.", "These are calculated steps on ideal slabs, and no forecast of whether or where a film grows, even where the methods agree. A rule that we built on such steps called 22 of 50 published cases of selective deposition rightly (44%), where always saying “no selectivity” gets 25."], "doubts": ["Some of these results are doubtful; see the notes after them."], "binding": {"value": {"quantity": "adsorption energy, which is negative where it binds. With its sign turned it's the barrier to desorption, if none lies in the way of adsorption", "eV": {"r²SCAN+rVV10": -3.92, "optB88-vdW": -3.17, "rev-vdW-DF2": -3.36, "RPBE": -0.39}, "agreement": "The slab's 3 methods with dispersion agree on the sign, and span 0.75 eV, or 19% of r²SCAN+rVV10's value. RPBE, without dispersion, has the same sign as r²SCAN+rVV10."}, "relaxed_poses_above_the_lowest_in_r²SCAN+rVV10_eV": "0.00, 0.00, 0.16, 0.96, 1.01, 1.02, 1.94. These are the relaxations' own energies, before any search for a lower magnetic state.", "held_by": "9 bonds between its C and the face's W and 3 bonds between its Y and the face's W", "shortest_distances_Å": {"its C to the face's W": 2.15, "its Y to the face's W": 3.15}, "its_most_stretched_bond": "Y–C, by 86%", "states": {"the surface alone": {"bonded_neighbours_Å": {"W50": "10 W at 2.68 to 3.16", "W55": "10 W at 2.68 to 3.16"}, "bader_charges_e": {"W50": -0.06, "W55": -0.06}, "work_function_eV": 4.99, "d_band_centres_from_the_fermi_level_eV": {"W50": -0.2, "W55": -0.2}, "dipole_e_Å": 0.06}, "the free molecule": {"bonded_neighbours_Å": {"Y65": "15 C at 2.65 to 2.72", "C79": "H85 1.08, C84 1.41, C80 1.41, Y65 2.72", "C83": "H90 1.08, C82 1.41, C84 1.42, Y65 2.65"}, "bader_charges_e": {"Y65": 1.95, "C79": -0.12, "C83": -0.15}, "homo_lumo_gap_eV": {"r²SCAN+rVV10": 2.8}}, "the bound molecule": {"bonded_neighbours_Å": {"W50": "C83 2.16, C84 2.55, 10 W at 2.73 to 3.22, Y65 3.38", "W55": "C79 2.15, C84 2.48, C80 2.59, 10 W at 2.73 to 3.22", "Y65": "H90 2.28, 11 C at 2.59 to 2.76, W61 3.15, W50 3.38, W49 3.45", "C79": "H85 1.08, C80 1.45, C84 1.49, W55 2.15", "C83": "H90 1.11, C82 1.50, C84 1.52, W50 2.16, Y65 2.67"}, "bader_charges_e": {"W50": 0.35, "W55": 0.35, "Y65": 1.84, "C79": -0.26, "C83": -0.4, "sum over the atoms from the gas": -0.96}, "work_function_eV": 3.43, "dipole_e_Å": 1.03}}, "vibrations": {"method": "r²SCAN+rVV10, harmonic, with imaginary wavenumbers written as negative", "moving_atoms": "C18H21Y", "zero_point_energy_less_the_reactants_eV": -0.16, "wavenumbers_per_cm": [3219, 3213, 3200, 3197, 3165, 3163, 3159, 3154, 3136, 3105, 3094, 3082, 3070, 3063, 3015, 3005, 2992, 2927, 2864, 2810, 2294, 1517, 1507, 1493, 1489, 1482, 1477, 1468, 1438, 1422, 1417, 1407, 1403, 1400, 1388, 1381, 1363, 1363, 1330, 1274, 1252, 1251, 1245, 1239, 1210, 1181, 1158, 1114, 1103, 1092, 1079, 1068, 1060, 1050, 1044, 1041, 1012, 1007, 995, 990, 985, 983, 964, 950, 939, 923, 894, 884, 880, 876, 869, 861, 845, 835, 829, 790, 772, 770, 751, 745, 693, 642, 640, 637, 628, 626, 621, 620, 619, 579, 413, 345, 343, 341, 334, 327, 326, 286, 273, 263, 251, 233, 232, 193, 172, 157, 153, 142, 135, 129, 121, 116, 95, 90, 85, 80, 61, 48, 40, 37]}, "positions_Å": "W49 3.61 5.14 12.77; W50 2.72 7.73 12.83; W51 1.81 10.34 12.72; W54 5.51 7.74 12.64; W55 4.58 10.35 12.73; Y65 1.71 5.96 15.53; C66 4.31 5.58 16.17; C67 3.66 5.31 17.38; C68 3.87 6.03 18.67; C69 2.86 4.14 17.17; C70 3.03 3.70 15.86; C71 3.90 4.63 15.18; H72 5.03 6.36 16.00; H73 4.90 5.92 19.00; H74 3.67 7.10 18.59; H75 3.22 5.63 19.46; H76 2.25 3.66 17.92; H77 2.59 2.82 15.41; H78 4.62 4.31 14.36; C79 4.55 10.09 14.86; C80 3.21 10.63 14.90; C81 2.91 11.91 15.62; C82 2.25 9.52 14.82; C83 2.98 8.22 14.91; C84 4.39 8.65 14.52; H85 5.35 10.47 15.48; H86 1.86 12.19 15.55; H87 3.51 12.76 15.25; H88 3.16 11.79 16.68; H89 1.28 9.61 15.30; H90 2.99 7.80 15.94; H91 5.23 8.00 14.84; C92 0.55 6.36 17.90; C93 0.50 7.64 17.31; C94 1.13 8.88 17.88; C95 -0.38 7.56 16.20; C96 -0.89 6.24 16.13; C97 -0.30 5.49 17.17; H98 1.10 6.10 18.79; H99 0.59 9.77 17.55; H100 2.18 9.02 17.61; H101 1.08 8.86 18.97; H102 -0.69 8.38 15.57; H103 -1.62 5.88 15.42; H104 -0.49 4.45 17.39"}, "reactions": [{"sort": "scission of one of its C–H bonds", "equation": "Y(MeCp)₃ → C₁₈H₂₀Y* + H*, by C–H scission", "reacting_bonds": {"where_the_path's_search_began": "at a C bonded to two C, one H and one Y, over one W atom", "bonds_to_break": ["C71–H78"], "pairs_that_the_search_drew_together": ["H78–W49", "C71–W49"]}, "outcome": "One saddle was found on the path. The product has a lower form, which a learned potential found and DFT relaxed, and the way to it wasn't calculated. The reaction energy is that form's.", "doubts": ["Some of these results are doubtful; see the notes after them."], "values": [{"quantity": "barrier, from the bound molecule to the highest saddle", "eV": {"r²SCAN+rVV10": 0.14, "optB88-vdW": 0.2, "rev-vdW-DF2": 0.15, "RPBE": 0.17}, "agreement": "The slab's 3 methods with dispersion span 0.06 eV, or 43% of r²SCAN+rVV10's value."}, {"quantity": "energy of the highest saddle, from the reactants apart", "eV": {"r²SCAN+rVV10": -3.78, "optB88-vdW": -2.97, "rev-vdW-DF2": -3.21, "RPBE": -0.21}, "agreement": "The slab's 3 methods with dispersion agree on the sign, and span 0.81 eV, or 21% of r²SCAN+rVV10's value. RPBE, without dispersion, has the same sign as r²SCAN+rVV10."}, {"quantity": "reaction energy with all the products on the surface, from the reactants apart", "eV": {"r²SCAN+rVV10": -5.24, "optB88-vdW": -4.31, "rev-vdW-DF2": -4.56, "RPBE": -1.6}, "agreement": "The slab's 3 methods with dispersion agree on the sign, and span 0.93 eV, or 18% of r²SCAN+rVV10's value. RPBE, without dispersion, has the same sign as r²SCAN+rVV10."}], "states": [{"state": "the path's start", "is": "a minimum", "energy_eV": -3.92, "lengths_Å": {"C71–H78": 1.15, "H78–W49": 2.06, "C71–W49": 2.48}, "bonded_neighbours_Å": {"W49": "H78 2.06, C71 2.48, 10 W at 2.72 to 3.22, Y65 3.45", "C71": "H78 1.15, C66 1.43, C70 1.44, W49 2.48, Y65 2.58", "H78": "C71 1.15, W49 2.06"}, "bader_charges_e": {"W49": 0.11, "C71": -0.36, "H78": 0.0, "sum over the atoms from the gas": -0.97}, "work_function_eV": 3.43, "dipole_e_Å": 1.03, "other_bonds_since_the_reactants": "W49–Y65, W50–Y65, W50–C83, W50–C84, W51–C80, W51–C82, W54–C84, W55–C79 and 4 more formed, and Y65–C79, Y65–C80, Y65–C82 and Y65–C84 parted"}, {"state": "the saddle", "is": "a saddle", "energy_eV": -3.78, "lengths_Å": {"C71–H78": 1.45, "H78–W49": 1.91, "C71–W49": 2.25}, "imaginary_wavenumber_per_cm": 878, "bonded_neighbours_Å": {"W49": "H78 1.91, C71 2.25, 10 W at 2.73 to 3.23, Y65 3.40", "C71": "C66 1.43, C70 1.45, W49 2.25, Y65 2.52", "H78": "W49 1.91"}, "bader_charges_e": {"W49": 0.28, "C71": -0.46, "H78": -0.17, "sum over the atoms from the gas": -1.3}, "work_function_eV": 3.51, "dipole_e_Å": 0.97, "other_bonds_since_the_reactants": "W49–Y65, W50–Y65, W50–C82, W50–C83, W50–C84, W51–C80, W51–C82, W54–C84 and 5 more formed, and Y65–C79, Y65–C80, Y65–C82 and Y65–C84 parted"}, {"state": "the path's end", "is": "a minimum", "energy_eV": -4.91, "lengths_Å": {"C71–H78": 3.6, "H78–W49": 1.93, "C71–W49": 3.16}, "bonded_neighbours_Å": {"W49": "H78 1.93, 10 W at 2.62 to 3.16", "C71": "C70 1.45, C66 1.45, W61 2.31, W64 2.32, Y65 2.62", "H78": "W49 1.93, W53 1.98, W52 2.00"}, "bader_charges_e": {"W49": 0.18, "C71": -0.59, "H78": -0.51, "sum over the atoms from the gas": -1.82}, "work_function_eV": 3.32, "dipole_e_Å": 1.09, "other_bonds_since_the_reactants": "W50–Y65, W50–C82, W50–C83, W50–C84, W51–C80, W51–C82, W52–H78, W53–H78 and 9 more formed, and Y65–C79, Y65–C80, Y65–C82 and Y65–C84 parted"}, {"state": "the settled product", "bonded_neighbours_Å": {"W49": "H78 1.92, 10 W at 2.62 to 3.18", "C71": "C70 1.45, C66 1.45, W61 2.31, W64 2.33, Y65 2.65", "H78": "W49 1.92, W53 1.98, W52 2.03"}, "bader_charges_e": {"W49": 0.18, "C71": -0.59, "H78": -0.51}, "work_function_eV": 3.4, "dipole_e_Å": 1.04}], "vibrations_at_its_top": {"method": "r²SCAN+rVV10, harmonic, with imaginary wavenumbers written as negative", "moving_atoms": "C18H21Y", "zero_point_energy_less_the_reactants_eV": -0.3, "wavenumbers_per_cm": [3213, 3209, 3197, 3191, 3176, 3161, 3158, 3144, 3113, 3102, 3097, 3080, 3067, 3063, 3012, 3006, 2996, 2938, 2868, 2811, 1508, 1506, 1493, 1491, 1479, 1475, 1466, 1441, 1422, 1406, 1402, 1401, 1398, 1388, 1381, 1364, 1359, 1310, 1290, 1268, 1250, 1246, 1241, 1238, 1183, 1173, 1159, 1114, 1097, 1079, 1070, 1059, 1049, 1041, 1038, 1027, 1012, 1000, 990, 986, 983, 959, 944, 940, 921, 884, 881, 880, 876, 862, 844, 831, 827, 795, 771, 769, 756, 747, 715, 698, 659, 643, 640, 640, 628, 623, 620, 616, 584, 412, 372, 351, 343, 339, 333, 327, 297, 274, 266, 261, 235, 233, 206, 190, 171, 159, 148, 141, 135, 120, 116, 96, 89, 78, 71, 54, 46, 41, 38, -886]}, "positions_Å": {"the saddle": "W49 3.61 5.14 12.77; W50 2.72 7.72 12.83; W51 1.81 10.34 12.72; W54 5.51 7.74 12.63; W55 4.58 10.34 12.74; Y65 1.79 5.88 15.55; C66 4.40 5.47 15.96; C67 3.88 5.10 17.21; C68 4.22 5.74 18.52; C69 3.06 3.96 17.01; C70 3.09 3.63 15.65; C71 3.88 4.60 14.94; H72 5.10 6.27 15.78; H73 4.22 6.83 18.46; H74 3.53 5.44 19.30; H75 5.23 5.44 18.84; H76 2.53 3.43 17.79; H77 2.56 2.79 15.20; H78 4.86 4.27 13.92; C79 4.54 10.08 14.86; C80 3.18 10.60 14.90; C81 2.86 11.86 15.64; C82 2.25 9.46 14.81; C83 3.02 8.18 14.91; C84 4.41 8.64 14.52; H85 5.32 10.47 15.49; H86 1.81 12.14 15.55; H87 3.46 12.72 15.30; H88 3.09 11.72 16.70; H89 1.28 9.53 15.29; H90 3.03 7.75 15.94; H91 5.27 8.01 14.84; C92 0.73 6.24 17.95; C93 0.62 7.53 17.38; C94 1.22 8.79 17.92; C95 -0.31 7.42 16.30; C96 -0.78 6.08 16.25; C97 -0.13 5.35 17.26; H98 1.33 6.00 18.82; H99 0.72 9.67 17.51; H100 2.29 8.89 17.71; H101 1.11 8.82 19.01; H102 -0.67 8.24 15.69; H103 -1.52 5.71 15.56; H104 -0.27 4.30 17.48", "the settled product": "W49 3.67 5.16 12.59; W50 2.71 7.72 12.84; W51 1.79 10.34 12.64; W52 4.60 2.56 12.64; W53 6.42 5.14 12.64; W54 5.50 7.76 12.73; W55 4.57 10.34 12.77; W61 0.89 5.12 12.67; W64 1.82 2.62 12.76; Y65 0.88 6.43 15.50; C66 2.58 4.40 15.46; C67 2.20 4.45 16.80; C68 3.09 4.74 17.97; C69 0.82 4.07 16.85; C70 0.39 3.80 15.56; C71 1.47 4.00 14.61; H72 3.59 4.59 15.12; H73 3.40 3.81 18.45; H74 3.99 5.27 17.66; H75 2.59 5.34 18.73; H76 0.23 4.00 17.76; H77 -0.62 3.51 15.29; H78 4.97 4.27 13.68; C79 5.24 9.04 14.75; C80 4.30 10.17 14.86; C81 4.44 11.19 15.95; C82 2.97 9.54 14.55; C83 3.02 8.06 14.93; C84 4.48 7.76 14.78; H85 6.21 9.12 15.23; H86 3.71 12.00 15.81; H87 5.44 11.63 15.93; H88 4.28 10.75 16.94; H89 2.09 10.11 14.89; H90 2.66 7.88 15.96; H91 4.88 6.89 15.29; C92 0.03 7.10 17.90; C93 0.55 8.32 17.40; C94 1.66 9.11 18.01; C95 -0.27 8.72 16.32; C96 -1.32 7.77 16.18; C97 -1.13 6.77 17.14; H98 0.42 6.55 18.74; H99 2.10 9.81 17.29; H100 2.46 8.47 18.40; H101 1.29 9.71 18.85; H102 -0.16 9.63 15.74; H103 -2.13 7.83 15.46; H104 -1.76 5.90 17.29"}, "notes_on_the_results": {"doubts": ["In the saddle the molecule comes within 3.0 Å of its periodic image, so the values are those of a crowded layer."]}}], "other_sorts_that_were_searched": [{"sort": "scission of its Y–MeCp bond", "equation": "Y(MeCp)₃ → Y(MeCp)₂* + MeCp*", "outcome": "The potential ranked it behind those above, so DFT didn't follow it."}], "rates": {"about": "Rates are by transition-state theory, from each named method's energies on r²SCAN+rVV10's structures, with a value for each temperature. The spread is the range of the methods' logarithms. rev-vdW-DF2 and optB88-vdW are close kin, so their agreement shows little. Gases are ideal, with their translation, rigid rotation, symmetry number and spin. Calculated vibrations are r²SCAN+rVV10's harmonic ones, of the whole molecule and of the surface's light atoms that it engages. A small imaginary one counts as real, and any under 50 cm⁻¹ is raised to that. Every site is taken to cover 0.2 nm², to match the calculated one, to ignore its neighbours and to trap each molecule that strikes it while it's empty. Desorption follows from that by detailed balance. “At once” marks a constant over kT/h, about 10¹³ s⁻¹, where this theory fails and no spread is given. A reaction's rate is how fast an unreacted site is converted for good, if that were its only reaction. A product can fall back until its by-product leaves, or until a further step uses it up, which is assumed to take a second. Only the time that a site spends unreacted is counted, so a rate can exceed that step's. An H atom that splits off an arriving molecule on a metal is assumed not to return. The rate includes the wait for a molecule, so it can't exceed the collisions, and methods that all reach that limit may still differ on the barrier. Tunnelling, other conformers and a weakly bound molecule's free gliding are left out, so the spread isn't the whole error. These are single steps on an ideal face, and not rates of growth.", "celsius": [150, 250, 350, 450], "gas_pressure_Pa": 10, "log10_collisions_with_a_site_per_second": [4.2, 4.1, 4.1, 4.0], "the_whole_molecule": {"vibrations": "calculated", "entropy_of_adsorption_J_per_mol_K_at_250_C_and_1_bar": -234, "desorption": {"log10_prefactor_per_second_at_250_C": 20.1, "arrhenius_activation_energy_eV_at_250_C": {"r²SCAN+rVV10": 4.01, "rev-vdW-DF2": 3.45, "optB88-vdW": 3.26}, "log10_rate_constant_per_second": {"r²SCAN+rVV10": [-27.7, -18.5, -12.3, -7.9], "rev-vdW-DF2": [-21.0, -13.1, -7.8, -4.0], "optB88-vdW": [-18.7, -11.2, -6.2, -2.6], "spread": [9.0, 7.3, 6.1, 5.3]}}, "log10_share_of_sites_taken_if_it_did_not_react": {"r²SCAN+rVV10": [0.0, 0.0, 0.0, 0.0], "rev-vdW-DF2": [0.0, 0.0, 0.0, 0.0], "optB88-vdW": [0.0, 0.0, 0.0, 0.0], "spread": [0.0, 0.0, 0.0, 0.0]}}, "reactions": [{"equation": "Y(MeCp)₃ → C₁₈H₂₀Y* + H*, by C–H scission", "vibrations": "calculated", "over_its_transition_state_from_the_bound_molecule": {"log10_prefactor_per_second_at_250_C": 13.4, "arrhenius_activation_energy_eV_at_250_C": {"r²SCAN+rVV10": 0.04, "rev-vdW-DF2": 0.05, "optB88-vdW": 0.1}, "log10_rate_constant_per_second": {"r²SCAN+rVV10": [12.9, 12.9, 13.0, 13.1], "rev-vdW-DF2": [12.7, 12.8, 12.9, 13.0], "optB88-vdW": [12.1, 12.4, 12.5, 12.7], "spread": [0.8, 0.5, 0.5, 0.4]}}, "log10_reverse_rate_constant_per_second": {"r²SCAN+rVV10": [-3.5, -0.2, 2.0, 3.7], "rev-vdW-DF2": [-2.2, 0.9, 2.9, 4.4], "optB88-vdW": [-2.1, 0.9, 3.0, 4.5], "spread": [1.4, 1.1, 1.0, 0.8]}, "log10_chance_that_a_colliding_molecule_reacts_before_it_leaves": {"r²SCAN+rVV10": [0.0, 0.0, 0.0, 0.0], "rev-vdW-DF2": [0.0, 0.0, 0.0, 0.0], "optB88-vdW": [0.0, 0.0, 0.0, 0.0], "spread": [0.0, 0.0, 0.0, 0.0]}, "log10_rate_per_site_per_second": {"r²SCAN+rVV10": [4.2, 4.1, 4.1, 4.0], "rev-vdW-DF2": [4.2, 4.1, 4.1, 4.0], "optB88-vdW": [4.2, 4.1, 4.1, 4.0], "spread": [0.0, 0.0, 0.0, 0.0]}}]}, "notes_on_the_results": {"doubts": ["The bound molecule comes within 2.9 Å of its periodic image, so its energy includes that contact.", "The bound molecule has a bond far longer than in the gas (Y–C, by 86%), so it's only loosely called whole. Its binding, and the barriers that count from it, are those of a molecule that has already opened or partly come apart."]}, "run_times": ["placing of the adsorbate's starts, by geometry alone: 7 s on 4 vCPUs (AMD EPYC).", "relaxations with a learned potential, and not DFT, 2 runs (104 atoms): 2 to 33 s each on one shared H100.", "anneals by molecular dynamics, and relaxations with a learned potential, and not DFT, 2 runs (104 atoms): 42 to 74 s each on one shared H100.", "search for poses with the learned potential PET-MAD-S 1.6.0 and D3 (104 atoms): 1,612 s on 16 vCPUs (AMD EPYC).", "r²SCAN+rVV10 relaxation, with the learned potential PET-MAD choosing the steps, 9 runs (64 to 104 atoms): 95 to 1,025 s each on 16 vCPUs (AMD EPYC, Intel Xeon).", "r²SCAN+rVV10 single point, with a search for lower electronic states, 7 runs (64 to 104 atoms): 592 to 2,463 s each on 16 vCPUs (AMD EPYC, Intel Xeon).", "r²SCAN+rVV10 relaxation of a molecule in the DFT code, with the learned potential PET-MAD choosing the steps (40 atoms): 78 s on 16 vCPUs (Intel Xeon).", "r²SCAN+rVV10 single point of a molecule in the DFT code, with a search for lower electronic states (40 atoms): 45 s on 16 vCPUs (AMD EPYC).", "search for the step's paths with the learned potential PET-MAD and D3(BJ), 2 runs (104 atoms): 2,604 to 10,785 s each on 16 vCPUs (AMD EPYC).", "r²SCAN+rVV10 search for saddles and their ends in the DFT code, with the learned potential PET-MAD choosing the steps (104 atoms): 3,646 s on 32 vCPUs (Intel Xeon).", "rev-vdW-DF2 single point, with a search for lower electronic states, 3 runs (64 to 104 atoms): 276 to 783 s each on 16 vCPUs (AMD EPYC, Intel Xeon).", "optB88-vdW single point, with a search for lower electronic states, 3 runs (64 to 104 atoms): 333 to 1,310 s each on 16 vCPUs (AMD EPYC, Intel Xeon).", "RPBE single point, with a search for lower electronic states, 3 runs (64 to 104 atoms): 356 to 2,247 s each on 16 vCPUs (AMD EPYC, Intel Xeon).", "rev-vdW-DF2 single point of a molecule in the DFT code, with a search for lower electronic states (40 atoms): 52 s on 16 vCPUs (Intel Xeon).", "optB88-vdW single point of a molecule in the DFT code, with a search for lower electronic states (40 atoms): 40 s on 16 vCPUs (Intel Xeon).", "RPBE single point of a molecule in the DFT code, with a search for lower electronic states (40 atoms): 26 s on 16 vCPUs (Intel Xeon).", "rev-vdW-DF2 single points on 3 structures in the DFT code, with a search for lower electronic states (104 atoms): 1,020 s on 16 vCPUs (AMD EPYC).", "optB88-vdW single points on 3 structures in the DFT code, with a search for lower electronic states (104 atoms): 2,755 s on 16 vCPUs (Intel Xeon).", "RPBE single points on 3 structures in the DFT code, with a search for lower electronic states (104 atoms): 2,503 s on 16 vCPUs (Intel Xeon).", "r²SCAN+rVV10 force constants by finite differences in the DFT code, 10 runs (40 to 104 atoms): 3,927 to 14,588 s each on 16 vCPUs (AMD EPYC, Intel Xeon)."]}